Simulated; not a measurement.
{"formula": "WMo3Fe8", "space_group": "P3m1", "property": "Bader charges", "method": {"name": "r²SCAN, with Bader's analysis of the density", "program": "our DFT code", "known_error": "In our tests on over 100 crystals, our DFT code's and VASP's mean charges of an element differed by 0.01 e in the median, and by about 0.3 e at most, in perchlorates, where our DFT code's match a calculation with all the electrons."}, "notes": ["A Bader charge is not an oxidation state: in a salt it's usually smaller, and in an alloy it also counts how the atoms share the space.", "Our own script averages the atoms' charges, and gives any maximum of the density on a bond between two like atoms of a non-metal or metalloid to those atoms.", "Electrons between the atoms, as in an electride, count as an atom's unless the density has a maximum there.", "The values leave out spin–orbit coupling.", "The remaining notes are on the crystal's structure and ground state.", "r²SCAN puts the magnetic metals Cr, Fe and Co too low in energy beside many of their compounds, so one that has been made can seem unstable, most of all where that element is among its competing phases.", "r²SCAN can give a metal moments that are too large, or that the real one lacks, and can choose the wrong order."], "structure": {"cell": {"a": 4.799, "c": 7.823}, "sites": [["W", "1a", 0, 0, 0], ["Mo", "1a", 0, 0, 0.3783], ["Mo", "1b", "1/3", "2/3", 0.4999], ["Mo", "1b", "1/3", "2/3", 0.8794], ["Fe", "1c", "2/3", "1/3", 0.4394], ["Fe", "1c", "2/3", "1/3", 0.9394], ["Fe", "3d", 0.497, 0.503, 0.1891], ["Fe", "3d", 0.8364, 0.1636, 0.6898]], "relaxed_in": "r²SCAN", "starting_structure": "a calculated one from the Alexandria database"}, "values": {"mean_charges_e": {"W": 0.18, "Mo": 0.33, "Fe": -0.15}, "mean_basin_volumes_Å3": {"W": 16.8, "Mo": 15.5, "Fe": 11.6}}, "ground_state": {"method": "r²SCAN", "program": "our DFT code", "energy_above_hull_meV_per_atom": 140, "magnetic_order": "ferromagnetic"}, "run_times": {"this_property": ["Our DFT code, r²SCAN single point with Bader charges (12 atoms, 864 k-points, spin-polarised): 74 s on 16 vCPUs (AMD EPYC)."]}}